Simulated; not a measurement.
{"formula": "LiPuVF6", "space_group": "P-31c", "property": "Bader charges", "method": {"name": "r²SCAN+U (U = 1 eV on Pu and 1 eV on V), with Bader's analysis of the density", "program": "our DFT code", "known_error": "In our tests on over 100 crystals, our DFT code's and VASP's mean charges of an element differed by 0.01 e in the median, and by about 0.3 e at most, in perchlorates, where our DFT code's match a calculation with all the electrons."}, "notes": ["A Bader charge is not an oxidation state: in a salt it's usually smaller, and in an alloy it also counts how the atoms share the space.", "Our own script averages the atoms' charges, and gives any maximum of the density on a bond between two like atoms of a non-metal or metalloid to those atoms.", "The values leave out spin–orbit coupling.", "The remaining notes are on the crystal's structure and ground state.", "In our tests on five chlorides and bromides, the gap in r²SCAN with a U was up to 1.5 eV too narrow. We have tested no fluoride, whose gap may be several eV too narrow.", "r²SCAN+U can choose the wrong magnetic order, or give one to a crystal that really has none."], "caution": "The crystal's structure or ground state is in some doubt; see the notes after the results.", "values": {"mean_charges_e": {"Li": 0.92, "Pu": 2.34, "V": 1.63, "F": -0.82}, "mean_basin_volumes_Å3": {"Li": 2.9, "Pu": 19.2, "V": 10.1, "F": 14.8}}, "structure": {"cell": {"a": 5.207, "c": 10.32}, "sites": [["Li", "2c", "1/3", "2/3", 0.25], ["Pu", "2b", 0, 0, 0], ["V", "2d", "2/3", "1/3", 0.25], ["F", "12i", 0.0067, 0.3525, 0.1391]], "relaxed_in": "r²SCAN+U (U = 1 eV on Pu and 1 eV on V)", "starting_structure": "a calculated one from the Alexandria database"}, "ground_state": {"method": "r²SCAN+U", "program": "our DFT code", "energy_above_hull_meV_per_atom": 68, "magnetic_order": "ferromagnetic"}, "notes_on_the_results": {"notes": ["The remaining notes are on the crystal's structure and ground state.", "The ground state's moments on plutonium are the spins alone, without the orbital moments that spin–orbit coupling brings. The real moments on plutonium, and their order, may be quite different, or they may vanish.", "An order of the f orbitals strains the crystal by up to 0.3% and shifts atoms by up to 0.03 Å, which is averaged out in the structure that is given."]}, "run_times": {"this_property": ["Our DFT code, r²SCAN+U single point with Bader charges (18 atoms, 160 k-points, spin-polarised): 59 s on 16 vCPUs (Intel Xeon)."]}}